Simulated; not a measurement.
{"formula": "Ba2MnPt4Ga3", "space_group": "P-4m2", "property": "altermagnetism and spin splitting", "method": {"name": "r²SCAN", "program": "dft", "known_error": "Its classing of a given order agreed with a second analysis for all 137 antiferromagnets in our tests, so it is as sure as the calculated order and structure."}, "notes": ["In the calculated order, spins are opposed in all of the Mn–Mn pairs at 4.48 Å and in none at 6.34 Å. The real crystal's pattern can be another.", "The values leave out spin–orbit coupling.", "The remaining notes are on the crystal's structure and ground state.", "r²SCAN can give a metal moments that are too large, or that the real one lacks, and can choose the wrong order."], "structure": {"cell": {"a": 4.484, "c": 10.508}, "sites": [["Ba", "2g", 0, 0.5, 0.2548], ["Mn", "1a", 0, 0, 0], ["Pt", "1c", 0.5, 0.5, 0.5], ["Pt", "1d", 0, 0, 0.5], ["Pt", "2g", 0, 0.5, 0.8709], ["Ga", "1b", 0.5, 0.5, 0], ["Ga", "2g", 0, 0.5, 0.6171]], "relaxed_in": "r²SCAN", "starting_structure": "a calculated one from the Alexandria database"}, "values": {"is_altermagnet": false, "largest_spin_moment_within_a_sphere_μB": 4.12}, "ground_state": {"method": "r²SCAN", "program": "dft", "energy_above_hull_meV_per_atom": 68, "magnetic_order": "antiferromagnetic"}, "notes_on_the_results": {"notes": ["It isn't an altermagnet, since a translation takes one spin's atoms to the other's, which makes the two spins' bands the same at every k-point. None of the orders that were searched is one."]}}